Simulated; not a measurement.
{"material": "amorphous SiO₂/largely crystalline HfO₂ with an oxide layer of 50% Bi and 50% Rb", "family": "dipole layers between amorphous silica and largely crystalline hafnia", "design": {"dopant": "Rb", "codopant": "Bi", "share": 50}, "added_cations_1e14_per_cm2": {"Bi": 3.63, "Rb": 3.63}, "method": "Learned potentials made this structure. NEP89 quenched the two films, and PET-MAD relaxed them, and then, with every mass set to 25 u, melted the middle of the stack at 5000 K, held it at 3200 K for 4.5 ps, cooled it to 1400 K in 9 ps and then to 100 K, and relaxed it. r²SCAN at 500 eV (PAW, Γ point, dipole correction) then relaxed it for up to 12 steps, towards 0.12 eV/Å. Atoms tagged 0 stayed where the potentials put them, and those tagged 2 moved as one body. The undoped stacks' and crystalline oxides' values were calculated beforehand in the DFT code, with the same PAW files. A threshold shift is the vacuum step of a blank, which is the same stack with a layer of HfO₂, less this stack's.", "check_against_measurements": "This method missed its check: for six elements, differences between mean shifts were 0.32 V off, where 0.25 was allowed and predicting no change gives 0.44. That supports a large change's direction, and not its size. The other quantities are unchecked. No measured shift was compared for Bi. No measured shift was compared for Rb.", "limits": "There is no silicon channel, gate metal or fixed charge, and the layer was put at the interface by hand. The potentials have no explicit long-range electrostatics. PET-MAD's energies favour large dipoles more than r²SCAN's do, so it probably exaggerates differences between layers. The slab's free faces can set its gap. The melt's height is fixed by an assumed volume for each oxide, which the added thickness mostly repeats.", "note": "This is one small glass. Its step scatters from glass to glass by 0.6 to 1.2 V, depending on the layer, so only the mean of many is a prediction. A state's shares are as the DFT code divides it among the atoms, and another division would give other shares.", "zero_of_the_shifts": "The blank only adds HfO₂ to HfO₂, which should shift nothing, yet its vacuum step lies 0.26 ± 0.05 V from that of the stack with no layer, for an unknown cause. So the zero of these shifts is unsure by about that much, and those from the blank were mostly more negative than the measured ones.", "threshold_shift_of_all_cells_V": {"mean": -1.422, "standard_error": 0.084, "cells": 125, "mean_from_the_stack_with_no_layer": -1.171}, "r2SCAN": {"vacuum_step_hafnia_less_silica_eV": -0.155, "slab_gap_eV": 2.87, "highest_filled_state_shares": {"O": 0.83, "Si": 0.0, "Hf": 0.04, "Bi": 0.12, "Rb": 0.0}, "lowest_empty_state_shares": {"O": 0.41, "Si": 0.03, "Hf": 0.0, "Bi": 0.55, "Rb": 0.0}, "threshold_shift_V": -0.813, "largest_force_left_eV_per_angstrom": 0.074, "dopants": {"Bi": {"effective_coordination_number": 3.69, "oxygen_bond_angstrom": 2.201, "share_of_its_oxygens_on_Si": 0.27, "share_of_its_oxygens_on_Hf": 0.67}, "Rb": {"effective_coordination_number": 5.8, "oxygen_bond_angstrom": 2.96, "share_of_its_oxygens_on_Si": 0.62, "share_of_its_oxygens_on_Hf": 0.43}}, "Si_O_Si_bridges": 45, "oxygens_on_one_Si": 6, "O_O_bonds": 0}, "structure_from_the_learned_potentials": {"cell_angstrom": [10.5, 10.5, 30.0], "elements": "O O O Si O O Si O O Si Si Si O O Si Si O Si O Si O Si Si Si O O Si O Si O O O Si Si O O Si O O Si O O Si O O O O O O O O O O Si O Si Si O O Si O O O O O O O O Si O O O O Hf Hf O O O O O O O O Hf Hf O O Hf O O O Hf O O O O Hf Hf O O O O Hf O Hf O O O Hf O Hf Hf O O O O O Hf Hf Hf O O O Hf Hf O O Hf O Hf O O O Hf O Hf O O O O Hf O Hf O O Bi O O O O Rb Rb O Bi Rb Bi O O Bi Rb", "tags": "0110111100111100010000100000110111010111101111010000110011100111100010102121122122212112121111111122221112222122121112211221221112222211211222111111111111111111", "positions_angstrom": [[9.99, 1.163, 5.608], [7.324, 1.078, 11.341], [4.841, 9.856, 12.947], [6.334, 0.602, 7.398], [9.919, 8.133, 9.609], [7.07, 5.822, 13.59], [8.35, 2.408, 11.203], [1.1, 9.013, 11.72], [8.33, 4.993, 8.1], [7.31, 4.896, 9.364], [0.262, 1.909, 9.568], [4.549, 8.589, 10.123], [5.924, 9.32, 10.676], [0.826, 3.099, 10.573], [10.016, 8.405, 7.988], [2.273, 7.023, 7.218], [2.165, 5.665, 6.32], [8.068, 7.079, 13.137], [5.89, 4.426, 8.684], [10.462, 2.546, 6.397], [2.137, 4.033, 8.389], [7.879, 7.685, 6.174], [5.493, 5.801, 14.151], [8.198, 4.75, 6.483], [9.816, 9.944, 7.487], [5.176, 10.099, 6.846], [4.969, 8.501, 7.068], [7.59, 0.715, 6.379], [3.731, 3.346, 13.647], [7.832, 6.276, 10.072], [8.616, 7.689, 7.612], [4.722, 4.626, 13.289], [1.479, 4.047, 11.74], [9.413, 6.735, 10.316], [2.608, 6.528, 8.743], [7.625, 3.688, 10.43], [9.007, 10.452, 6.162], [8.824, 7.655, 14.41], [2.451, 5.03, 10.826], [6.362, 0.337, 10.298], [2.699, 0.55, 12.001], [3.49, 7.952, 6.623], [5.39, 8.343, 12.614], [0.69, 5.091, 12.69], [9.284, 1.664, 10.098], [4.574, 1.965, 13.283], [8.546, 9.016, 5.411], [8.963, 2.673, 12.615], [6.987, 0.029, 8.762], [0.841, 7.789, 7.267], [8.214, 6.169, 5.64], [1.482, 3.083, 6.036], [4.499, 7.586, 11.41], [4.284, 0.758, 12.233], [6.249, 7.796, 6.33], [5.566, 3.624, 7.285], [1.757, 5.296, 9.398], [9.261, 6.933, 11.958], [1.149, 0.562, 9.847], [2.477, 4.132, 6.804], [10.492, 2.224, 7.98], [3.2, 3.544, 15.126], [4.928, 1.062, 10.737], [3.152, 9.378, 10.027], [7.011, 8.221, 12.63], [5.664, 2.043, 7.598], [4.088, 3.887, 6.657], [4.992, 8.235, 8.656], [1.958, 10.101, 10.892], [6.736, 4.058, 6.236], [0.166, 5.732, 9.784], [9.41, 3.754, 6.053], [3.82, 0.392, 22.576], [6.64, 9.066, 19.304], [2.408, 5.649, 23.06], [2.902, 0.495, 18.858], [2.686, 9.158, 20.904], [9.029, 2.15, 24.54], [9.03, 9.146, 24.541], [2.694, 5.544, 20.806], [1.293, 0.399, 22.775], [6.544, 3.9, 22.776], [0.971, 9.15, 24.587], [6.677, 5.768, 19.305], [10.324, 0.398, 24.167], [2.988, 3.656, 18.744], [10.386, 9.069, 20.631], [2.409, 9.148, 23.061], [5.236, 2.231, 20.385], [9.03, 5.65, 24.542], [2.458, 3.18, 12.663], [9.125, 0.254, 20.531], [7.844, 9.136, 20.97], [5.452, 7.45, 18.84], [8.365, 2.142, 20.857], [5.282, 4.512, 18.551], [4.093, 7.398, 20.48], [4.173, 0.484, 20.397], [9.072, 7.393, 22.583], [3.779, 9.146, 24.534], [9.072, 0.394, 22.584], [0.97, 2.15, 24.588], [9.377, 7.308, 20.397], [5.196, 9.159, 20.744], [1.492, 5.59, 19.066], [6.545, 0.401, 22.775], [3.819, 3.896, 22.577], [1.291, 3.899, 22.772], [5.072, 7.399, 24.162], [8.013, 4.291, 18.837], [7.66, 9.15, 23.068], [2.407, 2.15, 23.06], [0.37, 3.717, 19.212], [6.218, 2.149, 24.589], [5.263, 5.673, 20.798], [0.058, 0.912, 19.334], [10.461, 5.664, 20.686], [5.072, 0.398, 24.161], [10.324, 3.898, 24.166], [3.986, 4.271, 16.893], [2.649, 2.172, 20.901], [1.294, 7.398, 22.774], [6.545, 7.4, 22.777], [4.139, 3.909, 20.437], [5.072, 3.898, 24.161], [6.219, 5.648, 24.589], [5.578, 0.161, 18.718], [9.679, 0.667, 17.349], [2.762, 7.348, 18.988], [7.659, 2.15, 23.067], [3.777, 2.147, 24.531], [3.779, 5.65, 24.532], [0.972, 5.648, 24.587], [10.324, 7.398, 24.166], [8.274, 1.735, 16.616], [9.22, 4.013, 20.386], [3.821, 7.394, 22.576], [5.243, 5.514, 15.712], [0.847, 1.75, 17.062], [9.069, 3.897, 22.584], [7.659, 5.65, 23.069], [6.219, 9.151, 24.588], [1.665, 2.116, 18.86], [7.928, 5.688, 20.965], [7.956, 7.397, 18.931], [1.459, 9.11, 19.133], [2.218, 5.392, 17.153], [0.173, 7.142, 18.677], [10.088, 9.52, 16.326], [1.268, 7.661, 14.658], [0.358, 3.794, 15.317], [7.016, 2.808, 14.5], [5.076, 2.57, 16.743], [10.168, 7.489, 16.058], [3.781, 8.042, 16.439], [1.713, 7.105, 12.736], [8.27, 10.348, 18.72], [4.913, 7.328, 13.846], [6.515, 2.159, 18.189], [9.581, 10.368, 13.275]]}, "structure_after_r2SCAN": {"cell_angstrom": [10.5, 10.5, 30.0], "elements": "O O O Si O O Si O O Si Si Si O O Si Si O Si O Si O Si Si Si O O Si O Si O O O Si Si O O Si O O Si O O Si O O O O O O O O O O Si O Si Si O O Si O O O O O O O O Si O O O O Hf Hf O O O O O O O O Hf Hf O O Hf O O O Hf O O O O Hf Hf O O O O Hf O Hf O O O Hf O Hf Hf O O O O O Hf Hf Hf O O O Hf Hf O O Hf O Hf O O O Hf O Hf O O O O Hf O Hf O O Bi O O O O Rb Rb O Bi Rb Bi O O Bi Rb", "tags": "0110111100111100010000100000110111010111101111010000110011100111100010102121122122212112121111111122221112222122121112211221221112222211211222111111111111111111", "positions_angstrom": [[9.99, 1.163, 5.608], [7.368, 1.054, 11.314], [4.947, 9.789, 12.894], [6.334, 0.602, 7.398], [9.952, 8.114, 9.592], [7.362, 5.8, 13.432], [8.39, 2.382, 11.153], [1.041, 9.145, 11.798], [8.33, 4.993, 8.1], [7.31, 4.896, 9.364], [0.325, 1.87, 9.563], [4.582, 8.536, 10.146], [6.001, 9.252, 10.672], [0.944, 3.012, 10.585], [10.016, 8.405, 7.988], [2.273, 7.023, 7.218], [2.165, 5.665, 6.32], [8.285, 7.121, 13.104], [5.89, 4.426, 8.684], [10.462, 2.546, 6.397], [2.137, 4.033, 8.389], [7.879, 7.685, 6.174], [5.806, 5.751, 14.001], [8.198, 4.75, 6.483], [9.816, 9.944, 7.487], [5.176, 10.099, 6.846], [4.969, 8.501, 7.068], [7.59, 0.715, 6.379], [4.035, 3.322, 13.546], [7.881, 6.252, 10.105], [8.616, 7.689, 7.612], [5.027, 4.584, 13.145], [1.596, 3.964, 11.749], [9.472, 6.7, 10.27], [2.608, 6.528, 8.743], [7.646, 3.647, 10.366], [9.007, 10.452, 6.162], [9.079, 7.687, 14.35], [2.474, 5.025, 10.822], [6.41, 0.288, 10.297], [2.789, 0.562, 12.011], [3.49, 7.952, 6.623], [5.583, 8.306, 12.526], [0.72, 4.904, 12.705], [9.338, 1.632, 10.065], [4.808, 1.914, 13.179], [8.546, 9.016, 5.411], [9.037, 2.674, 12.535], [6.987, 0.029, 8.762], [0.841, 7.789, 7.267], [8.214, 6.169, 5.64], [1.482, 3.083, 6.036], [4.645, 7.489, 11.383], [4.385, 0.697, 12.2], [6.249, 7.796, 6.33], [5.566, 3.624, 7.285], [1.779, 5.285, 9.403], [9.481, 6.918, 11.916], [1.241, 0.538, 9.806], [2.477, 4.132, 6.804], [10.492, 2.224, 7.98], [3.665, 3.466, 15.075], [4.962, 0.975, 10.668], [3.166, 9.29, 10.132], [7.223, 8.24, 12.562], [5.664, 2.043, 7.598], [4.088, 3.887, 6.657], [4.992, 8.235, 8.656], [1.982, 10.111, 10.946], [6.736, 4.058, 6.236], [0.183, 5.686, 9.731], [9.41, 3.754, 6.053], [4.607, 0.327, 22.412], [7.354, 9.008, 19.141], [3.195, 5.584, 22.897], [3.605, 0.416, 18.715], [3.447, 9.116, 20.727], [9.816, 2.085, 24.376], [9.818, 9.081, 24.378], [3.442, 5.477, 20.678], [2.08, 0.334, 22.612], [7.331, 3.836, 22.612], [1.758, 9.085, 24.424], [7.388, 5.71, 19.123], [11.112, 0.334, 24.004], [3.639, 3.654, 18.656], [11.133, 9.004, 20.446], [3.196, 9.084, 22.897], [5.982, 2.183, 20.124], [9.817, 5.586, 24.379], [2.696, 3.213, 12.645], [9.848, 0.204, 20.367], [8.601, 9.054, 20.786], [6.152, 7.399, 18.675], [9.083, 2.086, 20.693], [5.977, 4.456, 18.373], [4.83, 7.336, 20.324], [4.885, 0.402, 20.242], [9.859, 7.328, 22.419], [4.566, 9.082, 24.37], [9.86, 0.329, 22.421], [1.757, 2.085, 24.425], [10.097, 7.257, 20.219], [5.954, 9.089, 20.603], [2.195, 5.509, 18.95], [7.332, 0.336, 22.611], [4.606, 3.831, 22.414], [2.078, 3.834, 22.609], [5.859, 7.334, 23.999], [8.737, 4.256, 18.652], [8.447, 9.085, 22.904], [3.194, 2.085, 22.896], [1.057, 3.636, 19.058], [7.005, 2.084, 24.425], [6.011, 5.612, 20.635], [0.789, 0.877, 19.215], [11.192, 5.618, 20.514], [5.859, 0.333, 23.997], [11.112, 3.833, 24.003], [4.553, 4.189, 16.778], [3.44, 2.093, 20.746], [2.081, 7.333, 22.611], [7.332, 7.336, 22.614], [4.864, 3.867, 20.293], [5.859, 3.834, 23.998], [7.006, 5.584, 24.426], [6.265, 0.089, 18.571], [10.375, 0.62, 17.18], [3.441, 7.261, 18.883], [8.446, 2.085, 22.904], [4.564, 2.082, 24.367], [4.566, 5.585, 24.368], [1.759, 5.583, 24.423], [11.111, 7.333, 24.003], [9.101, 1.659, 16.263], [9.926, 3.956, 20.214], [4.608, 7.33, 22.412], [5.719, 5.418, 15.568], [1.599, 1.648, 16.916], [9.856, 3.832, 22.421], [8.446, 5.585, 22.906], [7.006, 9.086, 24.425], [2.373, 2.041, 18.699], [8.664, 5.646, 20.78], [8.674, 7.351, 18.716], [2.187, 9.054, 18.961], [2.838, 5.33, 17.024], [0.855, 7.068, 18.466], [10.655, 9.415, 16.216], [1.437, 7.25, 14.702], [0.826, 3.778, 15.364], [7.345, 2.823, 14.523], [5.554, 2.419, 16.722], [10.37, 7.393, 16.139], [4.131, 7.949, 16.242], [1.46, 7.033, 12.675], [8.964, 10.335, 18.558], [5.203, 7.268, 13.775], [7.091, 2.098, 18.086], [9.625, 10.51, 13.454]]}, "run_times": ["melt and quench of 2 cells with the learned potential PET-MAD, 64 runs (160 atoms): 1,852 to 6,949 s each on 4 vCPUs (AMD EPYC, Intel Xeon).", "r²SCAN relaxation, 125 runs (160 atoms): 99 to 931 s each on 16 vCPUs (AMD EPYC, Intel Xeon).", "HSE06 single point, 3 runs (160 atoms): 389 to 431 s each on 16 vCPUs (AMD EPYC)."]}